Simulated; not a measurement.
{"formula": "Co7Pt6", "space_group": "R-3m", "property": "orbital make-up of the electronic states", "method": {"name": "r²SCAN, with Löwdin's projections of the states", "program": "our DFT code", "known_error": "In our tests on 61 crystals, our DFT code and VASP agreed within 0.05 eV on a centre and 1 point on a share nine times in ten, but another choice of orbitals often changes a share by 10 to 60% of itself, and typically moves a centre by 0.1 eV, or by 0.3 for an early metal's d and 0.7 for a metal's p."}, "notes": ["Our DFT code projects the states on free atoms' orbitals, made orthogonal by Löwdin's method, and our own script averages over energy, so counts and shares are approximate.", "A shell's centre is the mean energy of the middle 80% of its filled states, over all its element's atoms, and its marks are the means around their 10% and 90% points. Its count includes its share of the bonds, so a formally empty shell has one too.", "Energies are from the Fermi level, and states are counted down to −12 eV. A shell may have gaps between its marks, so its centre is a mean and needn't be a level. Weight in a distant band can pull a mark far out, and the centre too.", "Densities of states are of both spins, and are converged to about 5%, except beside narrow peaks and in dips. Those at the Fermi level are averaged over about 0.1 eV, so beside a steep edge they take in its tail.", "The rest of the states lies in shells that aren't named, such as most elements' outer s, or in no orbital, as between the atoms. Most metals' empty p shells aren't projected on, so their neighbours' counts and shares take in part of that weight.", "These states are calculated without spin–orbit coupling, which would split Pt 5d.", "The remaining notes are on the crystal's structure and ground state.", "r²SCAN puts the magnetic metals Cr, Fe and Co too low in energy beside many of their compounds, so one that has been made can seem unstable, most of all where that element is among its competing phases.", "r²SCAN can give a metal moments that are too large, or that the real one lacks, and can choose the wrong order."], "structure": {"cell": {"a": 4.753, "c": 26.028}, "sites": [["Co", "3a", 0, 0, 0], ["Co", "18h", 0.1659, 0.8341, 0.7431], ["Pt", "6c", 0, 0, 0.1644], ["Pt", "6c", 0, 0, 0.347], ["Pt", "6c", 0, 0, 0.4512]], "relaxed_in": "r²SCAN", "starting_structure": "a calculated one from the Alexandria database"}, "values": {"filled_shells": {"Co 3d": {"electrons_per_atom": 7.7, "centre_eV": -3.28, "lower_mark_eV": -5.6, "upper_mark_eV": -1.1}, "Pt 5d": {"electrons_per_atom": 9.0, "centre_eV": -3.67, "lower_mark_eV": -6.2, "upper_mark_eV": -1.2}}, "states_at_the_fermi_level_per_eV_per_atom": 0.74, "mean_states_per_eV_per_atom_in_ranges_from_the_fermi_level": {"−1.5 to 0 eV": 0.88, "−0.3 to 0 eV": 0.58, "0 to 0.3 eV": 1.01, "0 to 1.5 eV": 0.99}, "shares_at_the_fermi_level_percent": {"Co 3d": 65, "Pt 5d": 24, "the rest": 11}, "states_at_the_fermi_level_per_eV_per_atom_of_its_element": {"Co 3d": 0.9, "Pt 5d": 0.38}}, "ground_state": {"method": "r²SCAN", "program": "our DFT code", "energy_above_hull_meV_per_atom": 39, "magnetic_order": "ferromagnetic"}, "notes_on_the_results": {"notes": ["Within 1.5 eV of the Fermi level the density of states, per eV and atom and averaged over about 0.1 eV, is highest (1.68) at the lower end of that range. Within 1.5 eV of the Fermi level it is lowest (0.35) at +1.40 eV."]}, "run_times": {"this_property": ["Our DFT code, r²SCAN single point with density of states (13 atoms, 9×9×9 k-mesh, 16×16×16 k-mesh for the density of states, spin-polarised): 1.9 min on 16 vCPUs (AMD EPYC)."]}}